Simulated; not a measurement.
{"film": "HfSi", "face": "HfSi(210)", "precursor": "HfCpCl3", "co_reactants": ["SiH3N(CH3)2"], "abbreviations": {"CpH": "cyclopentadiene, C5H6", "Cp": "cyclopentadienyl, C5H5"}, "about": "A calculated cycle of thermal atomic layer deposition (ALD), in growth on one face of the film itself, so it says nothing of nucleation on another material. Its values are calculated, and use a measurement only where they say so. The precursor and the process may never have been tried, and volatility wasn't calculated. * marks an adsorbed species, (g) a gas and (s) a solid. Formulas show which atoms are joined, and no multiple bonds.", "caveat": "In rev-vdW-DF2's tests of this slab with Cl, CO and an adatom, a finer k-mesh than the energies' moved an energy of adsorption by up to 0.004 eV (0.2%), a wider cell (where the site was the same) by 0.009 eV (0.5%), and more held layers by 0.07 eV (4.1%), where the percentages are of those energies' mean size.", "series": ["Thermal ALD on HfSi(210) with SiH3N(CH3)2, in which the metal's precursor changes", "Thermal ALD on HfSi(210) from HfCpCl3, in which the co-reactant changes", "Thermal ALD from HfCpCl3 and SiH3N(CH3)2, in which the film or its face changes"], "conditions": "HfCpCl3 at 10 Pa for 2 s, then SiH3N(CH3)2 at 100 Pa for 10 s, each followed by 5 s in vacuum.", "method": {"slab": "The slab was cut from the crystal at rev-vdW-DF2's lattice (a = 6.878, b = 3.778, c = 5.234 Å), and is 6.0 Å thick, with its lowest 42% of atoms held and Si outermost. In rev-vdW-DF2 it had the lowest surface energy of 39 endings of 9 low-index faces that aren't polar, each in its smallest cell, at chemical potentials midway between those of the film's equilibria with its two neighbouring solids.", "dft": "Plane-wave PAW DFT in our DFT code. Each adsorbed fragment and each step was calculated alone on a slab about 11 to 14 Å wide. Learned potentials proposed poses and paths, and rev-vdW-DF2 gave the structures and the adsorbates' harmonic vibrations. r²SCAN+rVV10, optB88-vdW and RPBE are single points on those. optB88-vdW is close kin to rev-vdW-DF2, so their agreement shows little. RPBE has no dispersion, and can leave a molecule unbound on those structures, which acts as a false barrier to its landing, so its kinetics means little for bulky precursors.", "network": "The steps were listed by rule: the loss of each ligand, the scissions of small fragments, chosen transfers of H and of ligands, and the ways to volatile products. A step outside that list may be faster. A metal complex or silane that any of our cycles doses is taken only in the pose in which it lands, even where a step makes it on the face. Some have a form that is lower by 0.2 to about 2 eV, so such a step can be far too slow. A larger ligand breaks down only by the one or two routes that a rough search with the learned potential PET-MAD found easiest, and takes H in one order. That choice matters: for one Ru precursor, adding other cycles' carbon fragments cut the growth 7 to 600 times, and the precursor's own deposition thousands of times.", "rates": "Harmonic transition-state theory, on the adsorbates' own modes less a saddle's lowest, with those under 50 cm⁻¹ raised to that, and ideal gases with their full entropy. There's no tunnelling, and equivalent paths count once. Diffusion and a molecule's landing in its adsorbed state are assumed to have no barrier. An atom joins or leaves a solid, with no barrier, as a bare adatom. On a flat face a lone one usually lies well above the solid, so the last ligand may leave more easily at a real step or island. A metal atom can also do so with one of the face's O, as at a kink, and in a further run with one halogen. Either can give etching, which may or may not be real. Where DFT's layers of a compound film's own elements, or of Al or Zn, gather into islands, atoms also pass straight between those and the solids, which can speed etching as well as growth, though a step's values are a lone adatom's. Other atoms first have to leave theirs.", "simulation": "Our own mean-field rate equations, with 15 sites a nm² and nothing fitted to measurements, ran from the clean face for up to 100 cycles. Residues can go on building up for thousands, so even a growth that isn't marked as still changing may later fall, or stop. By-products never return, one with a metal, Si or B but no C or H leaves no faster than its vapour pressure in that functional allows (where it isn't also a reactant, and the calculated solids and 100 Pa of O2 can make it up; RPBE's is often many powers of ten above the others', and can give false etching), and the face keeps its structure. In a cycle, residues stay on top and block the face, and a solid that their chemical potentials favour is only noted. The precursor was also run by itself, on the steps that all its cycles on this face share, and once more with its metal's carbides, nitrides, oxides and phosphides free to grow and one atomic layer of the film within reach. Any carbon of its own can also become graphite, with no barrier, in a third such run, and in no other. In those three its own O, and its N except on a nitride, are crowded as its other fragments are. No other solid has a surface of its own, so the model can miss the growth of an oxide that ends a real window. The cycles ended sooner only where they repeated exactly, or were very slow to integrate. Any others are marked as still changing if their deposit varied by over 5% plus 0.005 atoms a nm² in the last 30, unless they swing. A swing's mean can depend on the time steps. The metal and each calculated compound of the film's two elements can grow, with no barrier to nucleation or to mixing, though a bare metal atom reaches a compound only through its pure solid, and one atomic layer of the earlier film can react in each cycle, or in the whole of a reactant's run by itself. Many windows rest on that depth. Si or B that nothing takes up stays adsorbed, so its dose limits itself by assumption. Bare foreign adatoms that are under 1e-20 a site name no solid, unless the face also holds islands of them, or bare carbon chains.", "crowding": "A fragment's binding weakens as in DFT's layers of it, or of one with the same two or more atoms other than H, and steeply beyond the densest, which a small cell can make too sharp for a large ligand. Any other, and NH3, is raised by the layer's spreading pressure times its van der Waals footprint, and if it's volatile by at most its binding. Any attraction in DFT's layers is left out, unless single atoms gather into islands. A gas with a calculated vapour pressure counts as volatile above 1e-4 Pa, a sharp switch that can itself start or stop the growth. Only this cycle's own layers lend their curves, so another cycle on this face may crowd the same fragment differently. A molecule that may lie on top of the layer takes almost no room, so one that evaporates slowly can pile up past a layer. A metal complex's saddle is raised as its reactants are, and any other by the mean of its two sides. There are no hydrogen bonds between unlike species, so NH3 and H2O are hindered too much. In 5678 of our rev-vdW-DF2 calculations of a fragment or a saddle in a layer of another, made after this rule was chosen, the mean rise was 0.52 eV, and 0.80 eV by this rule, whose mean error was 0.50 eV (77% of the rises' mean size). 40% of those layers were of O, CO, Cl or F, and 75% on pure metals. A full layer can jam, since a step's products need their whole size in it, which can give a false lack of growth. Growth can be very sensitive to those sizes: making one residue 7% smaller cut one cycle's a hundredfold, and giving fragments that differ only in H their own sizes, in place of one, moved some onsets by over 200 K, in several functionals alike. The model also assumes that H crowds only H, that bare metal atoms crowd only each other, that a co-reactant's own O, N, halogen, Si, B, Al or Zn species crowd only each other (but for O beside a halide or oxide precursor), and that all the rest crowd each other. In DFT's layers those groups do crowd each other. The assumption stands in for a real layer's defects and for reactions on top of it, so the groups' amounts can add up to more than a real face holds. One further run has a single group. Where a layer was calculated in two cells, and its lone fragment binds more strongly in the wider one than in the narrower, that gain is left out, as is any smaller repulsion."}, "checks_against_measurements": ["This model missed our pass mark against published processes (70% of each outcome right, and temperatures within 50 K, better than guessing their median and 75% in order). So did an earlier version, whose cases guided its changes. It ran at its own doses, on flat faces, and is fitted to no case, but wasn't built blind to any. Growth counted, self-limited or not, at any temperature that the paper tried, unless one foreign solid stayed favoured. The figures are rev-vdW-DF2's. Its new cases are too few for a pass. Of 6 processes that grew the metal, it grew it in 3, but all of those are just old cases with one more dose. In 6 that grew an oxide or a nitride, it grew no metal, but nothing else either. For 7 precursors, its temperatures of decomposition were a mean 219 K from the published ones (42% of the absolute temperature; +162 K with its sign), or 120 K (23%; +40 K) if their carbon can become graphite, against 85 K for guessing their median. Many of the published ones are only upper bounds, and one is disputed. On the old cases, which are no test of the changes, it grew the metal in 19 of the 24 that did (RPBE in 4, and rev-vdW-DF2 in 2 if every adsorbate crowds every other), and wrongly in 3 of the 11 that didn't. It was off by 78 K (16%; +58 K) in 18 lowest reported temperatures of growth, against 47 K for guessing, and by 267 K (50%; +255 K) in 8 of decomposition, or 126 K (24%; +37 K) with graphite, against 86 K. Temperatures outside 50 to 650 °C count as those ends, and without graphite 9 of the 15 precursors didn't decompose below 650 °C. Most of the processes that grew the metal burn the ligands of Ru, Rh or Ir, and none confirms the model's growth from a chloride, or of a silicide or an aluminide.", "The model also missed our pass mark on published processes for Co, Cu, Ni, Pt, W and four nitrides, with no silicide or aluminide among them. They were listed beforehand, but the model was then changed after runs on closely related cycles, and a few weren't calculated. In rev-vdW-DF2 it grew the metal in 13 of 15 that did (7 if every adsorbate crowds every other, and 4 in RPBE), though two of those were only a Cu precursor's own decomposition. The count stayed at 13 until more of nitrogen's steps were added, which made it 14, but that came after these results had been seen, so the gain is no test. It grew the metal in just 2 of 12 more that had been set aside as poorer tests. It grew a conducting nitride in 2 of 10 that did, and only from 450 °C. Of 28 that gave an oxide, another nitride or nothing, it wrongly grew the conductor in 11 (4 with that crowding), and nothing in 14. With O₂ or O₃ as the only co-reactant, all 12 processes of Co, Cu, Ni and W really gave oxides, but it gave the metal in 7. It was off by a mean 122 K (23% of the absolute temperature; +89 K with its sign) in 11 lowest reported temperatures of growth, most of all on the nitrides, against 79 K for guessing their median. In 11 temperatures of decomposition, many only bounds and none on Cu or Ni, it was off by 264 K (51%; +264 K), or 135 K (26%; +84 K) with graphite, against 66 K. Those figures count as 650 °C the 2 that didn't grow below that, and the 7 that didn't decompose (1 with graphite).", "Against the tabulated enthalpies of 26 whole reactions of 12 precursors (halides, carbonyls and RuO₄), for each molecule of precursor, the mean absolute error was 1.57 eV (47% of the mean size) in rev-vdW-DF2, 1.59 (47%) in r²SCAN+rVV10, 1.94 (57%) in optB88-vdW and 1.76 (52%) in RPBE. Every one was too far uphill in every method, so the methods' spread doesn't show this error. VASP repeated three of them in all but RPBE, and was a further 0.05 to 0.36 eV uphill (2% to 13% of the error). In rev-vdW-DF2, 93 differences between them of over 0.3 eV (5.1 on average) were 15% off, and 95% had the right sign. So rev-vdW-DF2 missed our pass mark (0.5 eV and 15%). For 3 that burn two precursors' ligands, the mean absolute error was 5.53 eV (8.9% of the mean size) in rev-vdW-DF2, 4.46 (7.1%) in r²SCAN+rVV10, 5.67 (9.1%) in optB88-vdW and 4.88 (7.8%) in RPBE. So rev-vdW-DF2 missed our pass mark (the same).", "Against 15 barriers of small molecules on Ru, Rh, Ir and NiAl, derived from measurements (three are those of functionals that match molecular beams, one of them RPBE), the mean absolute error was 0.41 eV (46% of the mean size) in rev-vdW-DF2, 0.50 (55%) in r²SCAN+rVV10, 0.35 (39%) in optB88-vdW and 0.16 (18%) in RPBE. On average rev-vdW-DF2 put the 7 from the gas 0.56 eV (77%) too low, the 5 splittings on the surface 0.29 eV (31%) too low and the 3 recombinations 0.28 eV (22%) too high. In rev-vdW-DF2, 29 differences between them of over 0.2 eV (0.87 on average) were 58% off, and 86% had the right sign. So rev-vdW-DF2 missed our pass mark (0.2 eV and 25%, with differences under 50% off and 85% right in sign). RPBE met it. Trends between faces are barely tested. No measured case had a halogen, a precursor or a large ligand, or was on Mo or a silicide.", "Against 9 binding energies of H, O and small molecules on Ru, Rh and Ir, derived from measurements, the mean absolute error was 0.33 eV (29% of the mean size) in rev-vdW-DF2, 0.49 (43%) in r²SCAN+rVV10, 0.33 (29%) in optB88-vdW and 0.29 (25%) in RPBE. In rev-vdW-DF2, all of them were too strong. RPBE's error is mostly that of NH₃ and two alkanes, which it binds too weakly or not at all. In rev-vdW-DF2, 7 differences between them of over 0.2 eV (0.61 on average) were 25% off, and 100% had the right sign. So rev-vdW-DF2 missed our pass mark (0.2 eV and 25%, with differences under 50% off and 85% right in sign). Trends between faces are barely tested. No measured case had a halogen, a precursor or a large ligand, or was on Mo or a compound."], "this_network": {"fragments": 102, "steps": {"with a saddle": 148, "with no saddle on their lowest proposed path": 2, "with an estimated top": 3, "dropped, since a fragment of theirs falls apart by itself": 2, "left out for want of a value": 1}, "layers": 19, "left_out": ["SiCl* + H* → HCl* + Si*"]}, "how_steps_are_given": "Each functional's list is the reaction energy and the barrier (electronic, in eV), and log10 of the rate constant per second at 200, 300 and 400 °C. All are for the bare face, and count from reactants that lie apart, so crowding changes them. A rate is the constant times each reactant's coverage, and a landing's is for one site at its dose's pressure. The bonds and the prefactor are rev-vdW-DF2's, and the prefactor goes with the electronic barrier at 300 °C. The lists of fastest steps rank only scissions, chosen transfers and desorption, and not additions or most other reverse steps, which may be faster.", "cycle": {"simulation": "rev-vdW-DF2's at 400 °C", "outcome": "no growth of HfSi, with solid C favoured", "route": "A closed route for one unit of film, which doesn't run at any useful rate. It's pieced together from the commonest steps in any of that simulation's cycles, with a preference for taking up a co-reactant and for ordinary by-products.", "net": {"reaction": "HfCpCl3(g) + SiH3N(CH3)2(g) → HfSi(s) + CpH(g) + CH3NCH2(g) + 3 HCl(g)", "electronic energy, and free energy at 200, 300 and 400 °C with each gas at 1 bar, in eV": {"rev-vdW-DF2": [5.23, 3.18, 2.79, 2.41], "r²SCAN+rVV10": [5.65, 3.61, 3.22, 2.83], "optB88-vdW": [5.62, 3.58, 3.19, 2.81], "RPBE": [4.86, 2.82, 2.43, 2.05]}, "agreement": "The functionals agree on the sign at 300 °C, where they differ by up to 0.79 eV, or 27% of its mean size."}, "doses": [{"dose": "HfCpCl3", "sum": "HfCpCl3(g) + CHCHC* → Hf(cyclo[CCHCHCHCH])* + 3 HCl(g) + 3/2 C2*", "steps": [{"step": "HfCpCl3(g) → HfCpCl3*", "rev-vdW-DF2": [-2.38, 0.0, 3.6, 3.6, 3.6], "r²SCAN+rVV10": [-2.48, 0.0, 3.6, 3.6, 3.6], "optB88-vdW": [-2.4, 0.0, 3.6, 3.6, 3.6], "RPBE": [-0.47, 0.0, 1.7, 1.1, 0.7]}, {"step": "HfCpCl3* → HfCpCl2* + Cl*", "rev-vdW-DF2": [-0.31, 0.38, 8.9, 9.5, 10.0], "r²SCAN+rVV10": [-0.36, 0.45, 8.1, 8.9, 9.5], "optB88-vdW": [-0.34, 0.41, 8.5, 9.2, 9.7], "RPBE": [-0.62, 0.53, 7.2, 8.2, 8.8], "bonds_at_the_saddle": "Hf–Cl 3.20 Å", "log10_prefactor": 12.8}, {"step": "HfCpCl2* → HfCpCl* + Cl*", "rev-vdW-DF2": [0.42, 0.61, 6.3, 7.4, 8.2], "r²SCAN+rVV10": [0.49, 0.71, 5.2, 6.5, 7.4], "optB88-vdW": [0.45, 0.66, 5.8, 7.0, 7.8], "RPBE": [0.38, 0.76, 4.7, 6.0, 7.0], "bonds_at_the_saddle": "Hf–Cl 3.57 Å", "log10_prefactor": 12.7}, {"step": "HfCpCl* → Hf(Cp)* + Cl*", "rev-vdW-DF2": [0.94, 1.25, 0.0, 2.3, 4.0], "r²SCAN+rVV10": [1.08, 1.39, -1.5, 1.1, 2.9], "optB88-vdW": [0.91, 1.23, 0.3, 2.5, 4.2], "RPBE": [0.8, 1.1, 1.5, 3.6, 5.1], "bonds_at_the_saddle": "Hf–Cl 3.47 Å", "log10_prefactor": 13.3}, {"step": "Hf(Cp)* → Hf(cyclo[CCHCHCHCH])* + H*", "rev-vdW-DF2": [0.33, 0.95, 3.8, 5.4, 6.4], "r²SCAN+rVV10": [0.35, 1.0, 3.3, 4.9, 6.1], "optB88-vdW": [0.44, 1.0, 3.3, 4.9, 6.0], "RPBE": [0.77, 1.07, 2.6, 4.3, 5.5], "bonds_at_the_saddle": "C–H 1.63 Å", "log10_prefactor": 13.7}, {"step": "CHCHC* → CHC* + CH*", "rev-vdW-DF2": [0.7, 1.68, -3.4, -0.3, 1.8], "r²SCAN+rVV10": [0.64, 1.76, -4.2, -1.1, 1.2], "optB88-vdW": [0.69, 1.66, -3.2, -0.2, 1.9], "RPBE": [0.67, 1.62, -2.7, 0.2, 2.2], "bonds_at_the_saddle": "C–C 2.09 Å", "log10_prefactor": 14.4}, {"step": "CHC* → C2* + H*", "rev-vdW-DF2": [0.2, 1.01, 3.7, 5.4, 6.6], "r²SCAN+rVV10": [0.22, 1.11, 2.7, 4.5, 5.9], "optB88-vdW": [0.2, 1.0, 3.8, 5.5, 6.7], "RPBE": [0.35, 1.17, 2.1, 4.0, 5.4], "bonds_at_the_saddle": "C–H 1.87 Å", "log10_prefactor": 14.3}, {"step": "CH* → C* + H*", "rev-vdW-DF2": [0.78, 1.69, -3.8, -0.9, 1.2], "r²SCAN+rVV10": [0.95, 1.84, -5.4, -2.1, 0.1], "optB88-vdW": [0.75, 1.73, -4.2, -1.2, 0.9], "RPBE": [1.01, 1.78, -4.7, -1.6, 0.6], "bonds_at_the_saddle": "C–H 1.79 Å", "log10_prefactor": 14.0}, {"step": "Cl* + H* → HCl(g)", "times": "3", "note": "No minimum was found for HCl*, whose pieces stand for it.", "rev-vdW-DF2": [1.99, 1.99, -5.9, -2.2, 0.3], "r²SCAN+rVV10": [2.1, 2.1, -7.0, -3.1, -0.4], "optB88-vdW": [2.07, 2.07, -6.7, -2.9, -0.2], "RPBE": [1.53, 1.53, -0.9, 1.9, 3.8], "log10_prefactor": 15.3}, {"step": "2 C* → C2*", "times": "1/2", "rev-vdW-DF2": [-0.84, 0.83, 4.7, 6.2, 7.3], "r²SCAN+rVV10": [-1.08, 0.84, 4.5, 6.1, 7.2], "optB88-vdW": [-0.7, 0.85, 4.5, 6.1, 7.1], "RPBE": [-1.08, 0.67, 6.4, 7.6, 8.4], "bonds_at_the_saddle": "C–C 2.42 Å", "log10_prefactor": 13.5}]}, {"dose": "SiH3N(CH3)2", "sum": "Hf(cyclo[CCHCHCHCH])* + SiH3N(CH3)2(g) + 3/2 C2* → HfSi(s) + CpH(g) + CH3NCH2(g) + CHCHC*", "steps": [{"step": "SiH3N(CH3)2(g) → SiH3N(CH3)2*", "rev-vdW-DF2": [-1.79, 0.0, 5.0, 4.9, 4.9], "r²SCAN+rVV10": [-1.91, 0.0, 5.0, 4.9, 4.9], "optB88-vdW": [-1.76, 0.0, 5.0, 4.9, 4.9], "RPBE": [-0.61, 0.0, 5.0, 4.1, 3.5]}, {"step": "SiH3N(CH3)2* → SiH2N(CH3)2* + H*", "rev-vdW-DF2": [-0.23, 0.1, 12.8, 12.9, 12.9], "r²SCAN+rVV10": [-0.25, 0.13, 12.4, 12.6, 12.7], "optB88-vdW": [-0.17, 0.12, 12.6, 12.7, 12.8], "RPBE": [-0.15, 0.12, 12.6, 12.7, 12.8], "bonds_at_the_saddle": "Si–H 2.04 Å", "log10_prefactor": 13.8}, {"step": "SiH2N(CH3)2* → SiHN(CH3)2* + H*", "rev-vdW-DF2": [0.05, 0.29, 10.9, 11.3, 11.6], "r²SCAN+rVV10": [0.11, 0.35, 10.2, 10.8, 11.2], "optB88-vdW": [0.06, 0.32, 10.5, 11.0, 11.4], "RPBE": [0.08, 0.3, 10.7, 11.2, 11.5], "bonds_at_the_saddle": "Si–H 2.07 Å", "log10_prefactor": 13.8}, {"step": "SiHN(CH3)2* → SiN(CH3)2* + H*", "rev-vdW-DF2": [0.22, 0.56, 7.8, 8.8, 9.5], "r²SCAN+rVV10": [0.31, 0.68, 6.6, 7.8, 8.6], "optB88-vdW": [0.26, 0.61, 7.4, 8.4, 9.1], "RPBE": [0.33, 0.66, 6.9, 8.0, 8.8], "bonds_at_the_saddle": "Si–H 2.10 Å", "log10_prefactor": 13.7}, {"step": "SiN(CH3)2* → N(CH3)2* + Si*", "rev-vdW-DF2": [0.33, 0.82, 5.3, 6.7, 7.8], "r²SCAN+rVV10": [0.32, 0.93, 4.1, 5.8, 7.0], "optB88-vdW": [0.34, 0.83, 5.1, 6.6, 7.7], "RPBE": [0.1, 0.76, 5.9, 7.2, 8.2], "bonds_at_the_saddle": "N–Si 2.78 Å", "log10_prefactor": 13.9}, {"step": "N(CH3)2* → CH3NCH2* + H*", "rev-vdW-DF2": [0.18, 0.87, 4.3, 5.6, 6.6], "r²SCAN+rVV10": [0.19, 0.95, 3.5, 5.0, 6.0], "optB88-vdW": [0.33, 0.95, 3.4, 4.9, 6.0], "RPBE": [0.66, 1.19, 0.9, 2.8, 4.2], "bonds_at_the_saddle": "C–H 1.74 Å", "log10_prefactor": 13.3}, {"step": "Hf(cyclo[CCHCHCHCH])* + H* → Hf(Cp)*", "rev-vdW-DF2": [-0.33, 0.62, 6.4, 7.6, 8.4], "r²SCAN+rVV10": [-0.35, 0.65, 6.1, 7.4, 8.2], "optB88-vdW": [-0.44, 0.56, 7.1, 8.1, 8.9], "RPBE": [-0.77, 0.29, 9.9, 10.5, 10.9], "bonds_at_the_saddle": "C–H 1.63 Å", "log10_prefactor": 13.1}, {"step": "Hf(Cp)* → Hf* + (Cp)*", "rev-vdW-DF2": [1.49, 2.06, -8.5, -4.7, -2.0], "r²SCAN+rVV10": [1.83, 2.36, -11.7, -7.4, -4.3], "optB88-vdW": [1.45, 1.99, -7.7, -4.1, -1.5], "RPBE": [1.68, 2.19, -9.9, -5.8, -3.0], "bonds_at_the_saddle": "Hf–C 3.37 Å", "log10_prefactor": 13.4}, {"step": "(Cp)* + H* → CpH*", "rev-vdW-DF2": [0.66, 1.05, 1.0, 3.0, 4.5], "r²SCAN+rVV10": [0.66, 1.11, 0.4, 2.6, 4.1], "optB88-vdW": [0.71, 1.07, 0.8, 2.9, 4.3], "RPBE": [0.77, 1.0, 1.6, 3.5, 4.9], "bonds_at_the_saddle": "C–H 1.13 Å", "log10_prefactor": 12.3}, {"step": "CpH* → CpH(g)", "rev-vdW-DF2": [1.17, 1.17, 5.9, 7.9, 9.4], "r²SCAN+rVV10": [1.24, 1.24, 5.1, 7.3, 8.8], "optB88-vdW": [1.12, 1.12, 6.3, 8.3, 9.7], "RPBE": [-0.08, 0.0, 13.0, 13.1, 13.1], "log10_prefactor": 18.2}, {"step": "CH3NCH2* → CH3NCH2(g)", "rev-vdW-DF2": [1.7, 1.7, 0.5, 3.5, 5.6], "r²SCAN+rVV10": [1.79, 1.79, -0.5, 2.7, 4.9], "optB88-vdW": [1.64, 1.64, 1.0, 4.0, 6.0], "RPBE": [0.64, 0.64, 11.8, 12.8, 13.1], "log10_prefactor": 18.4}, {"step": "C2* + H* → CHC*", "rev-vdW-DF2": [-0.2, 0.82, 4.8, 6.3, 7.4], "r²SCAN+rVV10": [-0.22, 0.89, 4.1, 5.7, 6.9], "optB88-vdW": [-0.2, 0.8, 5.0, 6.5, 7.5], "RPBE": [-0.35, 0.82, 4.8, 6.3, 7.4], "bonds_at_the_saddle": "C–H 1.87 Å", "log10_prefactor": 13.5}, {"step": "C2* → 2 C*", "times": "1/2", "rev-vdW-DF2": [0.84, 1.67, -3.7, -0.7, 1.4], "r²SCAN+rVV10": [1.08, 1.93, -6.5, -3.0, -0.6], "optB88-vdW": [0.7, 1.54, -2.4, 0.4, 2.3], "RPBE": [1.08, 1.75, -4.7, -1.5, 0.8], "bonds_at_the_saddle": "C–C 2.42 Å", "log10_prefactor": 13.9}, {"step": "C* + H* → CH*", "rev-vdW-DF2": [-0.78, 0.92, 3.6, 5.3, 6.5], "r²SCAN+rVV10": [-0.95, 0.89, 3.9, 5.5, 6.6], "optB88-vdW": [-0.75, 0.98, 3.0, 4.8, 6.0], "RPBE": [-1.01, 0.77, 5.2, 6.6, 7.6], "bonds_at_the_saddle": "C–H 1.79 Å", "log10_prefactor": 13.3}, {"step": "CHC* + CH* → CHCHC*", "rev-vdW-DF2": [-0.7, 0.97, 2.8, 4.6, 5.9], "r²SCAN+rVV10": [-0.64, 1.12, 1.2, 3.3, 4.8], "optB88-vdW": [-0.69, 0.97, 2.8, 4.6, 5.9], "RPBE": [-0.67, 0.95, 3.0, 4.8, 6.1], "bonds_at_the_saddle": "C–C 2.09 Å", "log10_prefactor": 13.2}, {"step": "Hf* → Hf(s)", "reaction_energy_eV": {"rev-vdW-DF2": -1.46, "r²SCAN+rVV10": -1.71, "optB88-vdW": -1.49, "RPBE": -1.51}}, {"step": "1/2 Hf(s) + Si* → 1/2 HfSi2(s)", "times": "2", "reaction_energy_eV": {"rev-vdW-DF2": -0.97, "r²SCAN+rVV10": -1.07, "optB88-vdW": -0.96, "RPBE": -0.96}}, {"step": "HfSi2(s) → HfSi(s) + Si*", "reaction_energy_eV": {"rev-vdW-DF2": 0.21, "r²SCAN+rVV10": 0.19, "optB88-vdW": 0.21, "RPBE": 0.19}}]}]}, "competing_reactions": {"fastest_steps_of_each_reactant_and_ligand": {"HfCpCl3*": [{"step": "HfCpCl3* → HfCpCl2* + Cl*", "values": "as above"}, {"step": "HfCpCl3* → HfCl3* + (Cp)*", "note": "Its top is the highest of several saddles.", "rev-vdW-DF2": [-0.05, 0.75, 6.0, 7.3, 8.2], "r²SCAN+rVV10": [-0.01, 0.83, 5.1, 6.6, 7.6], "optB88-vdW": [-0.06, 0.71, 6.4, 7.6, 8.5], "RPBE": [-0.31, 0.82, 5.2, 6.6, 7.6], "bonds_at_the_saddle": "Hf–C 3.24 Å", "log10_prefactor": 13.8}, {"step": "HfCpCl3* → Hf(cyclo[CCHCHCHCH])Cl3* + H*", "rev-vdW-DF2": [0.04, 0.96, 4.8, 6.3, 7.3], "r²SCAN+rVV10": [0.12, 0.91, 5.2, 6.6, 7.6], "optB88-vdW": [0.15, 0.95, 4.8, 6.3, 7.3], "RPBE": [0.54, 0.89, 5.5, 6.8, 7.8], "bonds_at_the_saddle": "C–H 1.59 Å", "log10_prefactor": 14.7}, {"step": "HfCpCl3* → HfCpCl3(g)", "rev-vdW-DF2": [2.38, 2.38, -5.5, -1.2, 1.7], "r²SCAN+rVV10": [2.48, 2.48, -6.5, -2.1, 0.9], "optB88-vdW": [2.4, 2.4, -5.7, -1.4, 1.5], "RPBE": [0.47, 0.47, 13.0, 13.1, 13.1], "log10_prefactor": 19.7}], "SiH3N(CH3)2*": [{"step": "SiH3N(CH3)2* → SiH2N(CH3)2* + H*", "values": "as above"}, {"step": "SiH3N(CH3)2* → N(CH3)2* + SiH3*", "rev-vdW-DF2": [0.16, 7.3, 8.3, 9.0], "r²SCAN+rVV10": [0.2, 0.63, 6.7, 7.8, 8.6], "optB88-vdW": [0.16, 0.63, 6.7, 7.8, 8.5], "RPBE": [-0.01, 0.65, 6.5, 7.6, 8.4], "bonds_at_the_saddle": "N–Si 2.40 Å", "log10_prefactor": 13.3}, {"step": "SiH3N(CH3)2* → SiH3N(CH3)2(g)", "rev-vdW-DF2": [1.79, 1.79, 0.3, 3.4, 5.7], "r²SCAN+rVV10": [1.91, 1.91, -0.9, 2.5, 4.8], "optB88-vdW": [1.76, 1.76, 0.6, 3.7, 5.9], "RPBE": [0.61, 0.61, 12.9, 13.1, 13.1], "log10_prefactor": 19.2}], "(Cp)*": [{"step": "(Cp)* → cyclo[CCHCHCHCH]* + H*", "rev-vdW-DF2": [0.02, 1.38, -0.3, 1.9, 3.5], "r²SCAN+rVV10": [-0.01, 1.49, -1.5, 0.9, 2.7], "optB88-vdW": [0.13, 1.5, -1.7, 0.8, 2.6], "RPBE": [0.35, 1.67, -3.5, -0.7, 1.3], "bonds_at_the_saddle": "C–H 1.59 Å", "log10_prefactor": 14.0}]}, "the_precursor_alone": {"about": "One dose and purge of the precursor on the clean face at 400 °C, in rev-vdW-DF2's simulation.", "gases_given_off_less_taken_up_per_nm2": {"HfCpCl3(g)": -3.5, "HfCl4(g)": 2.7, "H2(g)": 2.3, "C2H2(g)": 0.12}, "left_on_each_nm2": {"CHCHCHC*": 1.5, "Hf(cyclo[CCHCHCHCH])*": 0.89, "cyclo[CCHCHCHCH]*": 0.82, "CHCHC*": 0.75, "C2*": 0.28, "Si*": 0.06}, "one_of_its_routes": "HfCpCl3(g) → 3/4 HfCl4(g) + 1/4 Hf(cyclo[CCHCHCHCH])* + 3/4 cyclo[CCHCHCHCH]* + 1/2 H2(g)", "steps": [{"step": "HfCpCl3(g) → HfCpCl3*", "values": "as above"}, {"step": "HfCpCl3* → HfCpCl2* + Cl*", "times": "1/4", "values": "as above"}, {"step": "HfCpCl3* → Hf(cyclo[CCHCHCHCH])Cl3* + H*", "times": "3/4", "values": "as above"}, {"step": "Hf(cyclo[CCHCHCHCH])Cl3* → HfCl3* + cyclo[CCHCHCHCH]*", "times": "3/4", "rev-vdW-DF2": [-0.07, 0.32, 9.3, 9.9, 10.3], "r²SCAN+rVV10": [-0.15, 0.34, 9.1, 9.7, 10.2], "optB88-vdW": [-0.08, 0.28, 9.7, 10.2, 10.6], "RPBE": [-0.49, 0.08, 11.8, 12.0, 12.1], "bonds_at_the_saddle": "Hf–C 3.92 Å", "log10_prefactor": 12.7}, {"step": "HfCpCl2* → HfCpCl* + Cl*", "times": "1/4", "values": "as above"}, {"step": "HfCpCl* → Hf(Cp)* + Cl*", "times": "1/4", "values": "as above"}, {"step": "Hf(Cp)* → Hf(cyclo[CCHCHCHCH])* + H*", "times": "1/4", "values": "as above"}, {"step": "HfCl3* + Cl* → HfCl4*", "times": "3/4", "rev-vdW-DF2": [-0.08, 0.32, 8.3, 8.9, 9.3], "r²SCAN+rVV10": [-0.07, 0.35, 7.9, 8.5, 9.0], "optB88-vdW": [-0.05, 0.33, 8.2, 8.8, 9.2], "RPBE": [0.21, 0.66, 4.7, 5.9, 6.7], "bonds_at_the_saddle": "Hf–Cl 3.12 Å", "log10_prefactor": 11.6}, {"step": "HfCl4* → HfCl4(g)", "times": "3/4", "rev-vdW-DF2": [2.69, 2.69, -10.3, -5.5, -2.2], "r²SCAN+rVV10": [2.87, 2.87, -12.2, -7.1, -3.5], "optB88-vdW": [2.71, 2.71, -10.5, -5.6, -2.3], "RPBE": [1.09, 1.09, 6.8, 8.6, 9.8], "log10_prefactor": 18.2}, {"step": "2 H* → H2*", "times": "1/2", "rev-vdW-DF2": [0.09, 0.67, 6.5, 7.7, 8.6], "r²SCAN+rVV10": [0.1, 0.71, 6.1, 7.4, 8.3], "optB88-vdW": [0.05, 0.66, 6.6, 7.8, 8.6], "RPBE": [-0.03, 0.62, 7.1, 8.2, 9.0], "bonds_at_the_saddle": "H–H 1.29 Å", "log10_prefactor": 13.6}, {"step": "H2* → H2(g)", "times": "1/2", "rev-vdW-DF2": [0.38, 0.38, 11.0, 11.6, 11.9], "r²SCAN+rVV10": [0.44, 0.44, 10.4, 11.1, 11.5], "optB88-vdW": [0.37, 0.37, 11.2, 11.7, 12.1], "RPBE": [0.18, 0.18, 13.0, 13.1, 13.1], "log10_prefactor": 14.9}]}, "by_thermodynamics": {"about": "Each reactant's most favourable overall reaction by itself or with the film, whatever its rate, among the calculated solids and this network's gases, by rev-vdW-DF2's free energy at 300 °C.", "HfCpCl3": {"reaction": "19/2 HfSi(s) + HfCpCl3(g) → 19/4 HfSi2(s) + 5 HfC(s) + 3/4 HfCl4(g) + 5/2 H2(g)", "electronic energy, and free energy at 200, 300 and 400 °C with each gas at 1 bar, in eV": {"rev-vdW-DF2": [-2.55, -4.45, -4.69, -4.94], "r²SCAN+rVV10": [-2.23, -4.13, -4.37, -4.62], "optB88-vdW": [-2.9, -4.8, -5.04, -5.3], "RPBE": [-0.6, -2.5, -2.74, -3.0]}, "agreement": "The functionals agree on the sign at 300 °C, where they differ by up to 2.30 eV, or 55% of its mean size."}, "SiH3N(CH3)2": {"reaction": "7 HfSi(s) + SiH3N(CH3)2(g) → 4 HfSi2(s) + 2 HfC(s) + HfN(s) + 9/2 H2(g)", "electronic energy, and free energy at 200, 300 and 400 °C with each gas at 1 bar, in eV": {"rev-vdW-DF2": [-2.28, -4.82, -5.18, -5.56], "r²SCAN+rVV10": [-1.86, -4.4, -4.76, -5.14], "optB88-vdW": [-2.41, -4.95, -5.31, -5.69], "RPBE": [-0.63, -3.18, -3.54, -3.92]}, "agreement": "The functionals agree on the sign at 300 °C, where they differ by up to 1.77 eV, or 38% of its mean size."}}, "decomposition_in_the_gas": {"method": "Single points in Gaussian bases in our DFT code, on PBE0-D3(BJ) structures, for the single steps that a search with the learned potential OrbMol-v2 found likeliest. Saddles have transition-state theory's rates, and bonds that break without one a ceiling, from rejoining at every collision. The rates are for 10 Pa of the vapour in 100 Pa of N2, and are forward ones alone, so less is lost where the products rejoin. Surfaces, chains and routes of several steps aren't counted, and can be far faster. Against 5 measured rates of silanes' and aluminium alkyls' eliminations at high pressure, the rates were off by a mean factor of 18.1 in ωB97M-V, 19.8 in PBE0-D3(BJ) and 86.0 in r²SCAN-D4. As free-energy barriers, in ωB97M-V, 8 differences between them of over 0.2 eV (0.68 on average) were 29% off, and 100% had the right sign. So ωB97M-V missed our pass mark (tenfold, with differences under 50% off and 85% right in sign). No transition metal's rate was checked, nor the slowing at low pressure. These rates aren't in the simulation.", "HfCpCl3": {"fastest_at_400_°C": "HfCpCl3 → HfCl3 + Cp", "log10 of a ceiling on the calculated channels' forward rate per second at 200, 300 and 400 °C": {"ωB97M-V": [-28.7, -20.4, -14.6], "PBE0-D3(BJ)": [-27.5, -19.4, -13.7], "r²SCAN-D4": [-26.0, -18.2, -12.7], "ωB97M(2)": [-30.4, -21.8, -15.7], "CCSD(T)": [-29.0, -20.6, -14.7]}}, "SiH3N(CH3)2": {"fastest_at_400_°C": "SiH3N(CH3)2 → SiHN(CH3)2 + H2", "log10 of the calculated channels' forward rate per second at 200, 300 and 400 °C": {"ωB97M-V": [-14.8, -9.8, -6.3], "PBE0-D3(BJ)": [-13.4, -8.7, -5.3], "r²SCAN-D4": [-12.9, -8.3, -4.9], "ωB97M(2)": [-15.8, -10.6, -7.0], "CCSD(T)": [-15.0, -10.0, -6.5]}}}}, "simulated_growth": {"about": "Simulated every 25 °C. Growth is the metal's atoms a nm² in the last cycle, and counts from 0.15. It's unlimited, as in chemical vapour deposition, if it's over 30 or if a dose of the precursor by itself still deposits over a quarter as much after 200 to 1,900 s of it, on the shared steps, which lack any traps or routes that this cycle's add. That deposit may then still be changing, by tenfold or more. What one reactant deposits otherwise is named at about that share, and etching is a net loss of the metal. Such rates assume an endless supply of gas. Self-limited growth needn't be saturated, since the cycle may clear the residues that stop a reactant by itself. A window is where growth is self-limited, the metal's share of the deposit is within 9 at.% of the film's, the precursor doesn't go on depositing with its residues, and no foreign solid is named. One is named only if it's favoured at the end of every dose (in unlimited growth, of the precursor's), among the elements and the incomplete set of compounds, nearly all binary, that were calculated. The face also has to hold over one atom a nm² of each of its foreign elements, even if only in whole ligands, so a solid may be favoured within a window too. Of several, the one that gains most for each of its atoms is named, though another may be more stable. All four functionals put every checked deposition from a halide, a carbonyl or RuO4 too far uphill, by about half of its enthalpy's mean size, so a lack of growth, or etching, may be false even where they agree.", "doubt": "The precursor's carbon has no sink in the model's main runs, so any that stays shuts the face, and limits the growth by assumption. A lack of deposition by the precursor alone, or a window's upper end, is therefore no sign that it's stable. In the other limit, if its carbon can also become graphite with no barrier, which may be too easy, the precursor alone first goes on depositing at 575 °C in rev-vdW-DF2. Only bare C atoms and chains become graphite, so any other fragments can jam the face, and delay that by over 100 K.", "rev-vdW-DF2": {"outcomes": {"50 °C": "no growth of HfSi, with solid SiC favoured", "75 to 100 °C": "no growth of HfSi, with solid Si3N4 favoured", "125 to 250 °C": "no growth of HfSi, with solid SiC favoured", "275 to 650 °C": "no growth of HfSi, with solid C favoured"}, "°C": [100, 150, 200, 250, 300, 350, 400], "Hf in a cycle": [0, 0, 0, 0, 0, 0, 0], "Si in a cycle": [0, 0, 0, 0, 0, 0, 0], "Hf from the precursor alone, with no sink for its carbon": [0, 0, 0, 0, 0, 0, 0], "Hf from the precursor alone, if its residues can form solids, and its carbon graphite, with no barrier": [0, 0, 0, 0, 0, 0, 0], "still_changing_in_the_last_cycle": "550 to 575 °C", "C left in broken ligands by its first dose": [4.7, 5.9, 7.2, 7.6, 9.2, 14, 18], "at_400_°C_where_the_cycles_give_no_growth": {"left_on_each_nm2": {"Si*": 15, "C2*": 5.2, "Hf(cyclo[CCHCHCHCH])*": 1.0}, "most_limiting_step": "The face is still slowly filling with C, of which the doses remove less than they bring."}}, "r²SCAN+rVV10": {"outcomes": {"50 to 75 °C": "no growth of HfSi, with solid SiC favoured", "100 °C": "no growth of HfSi, with solid Si3N4 favoured", "125 to 525 °C": "no growth of HfSi, with solid SiC favoured", "550 to 625 °C": "no growth of HfSi, with solid C favoured", "650 °C": "no growth of HfSi, with solid SiC favoured"}, "°C": [100, 150, 200, 250, 300, 350, 400], "Hf in a cycle": [0, 0, 0, 0, 0, 0, 0], "Si in a cycle": [0, 0, 0, 0, 0, 0, 0], "Hf from the precursor alone, with no sink for its carbon": [0, 0, 0, 0, 0, 0, 0], "Hf from the precursor alone, if its residues can form solids, and its carbon graphite, with no barrier": [0, 0, 0, 0, 0, 0, 0], "still_changing_in_the_last_cycle": "625 to 650 °C", "C left in broken ligands by its first dose": [4.6, 4.8, 6.2, 7.2, 7.4, 8.2, 12], "at_400_°C_where_the_cycles_give_no_growth": {"left_on_each_nm2": {"Si*": 15, "C2*": 4.6, "Hf(cyclo[CCHCHCHCH])*": 0.9, "CHCHC*": 0.54}, "most_limiting_step": "Hf(Cp)* → Hf* + (Cp)*, in the dose and purge of SiH3N(CH3)2. Its barrier on the bare face is 2.36 eV. Made ten times faster both ways, it raises the growth a few cycles later from 8.8e-08 to 5.8e-07, the most of 43 tried that pile up no residue. Over the last 20 of 200 more cycles the mean growth is 2.1e-07 with that haste, and 5.1e-08 without. It makes a bare adatom, which real growth may not need."}}, "optB88-vdW": {"outcomes": {"50 °C": "no growth of HfSi, with solid SiC favoured", "75 °C": "no growth of HfSi, with solid Si3N4 favoured", "100 to 325 °C": "no growth of HfSi, with solid SiC favoured", "350 to 650 °C": "no growth of HfSi, with solid C favoured"}, "°C": [100, 150, 200, 250, 300, 350, 400], "Hf in a cycle": [0, 0, 0, 0, 0, 0, 0], "Si in a cycle": [0, 0, 0, 0, 0, 0, 0], "Hf from the precursor alone, with no sink for its carbon": [0, 0, 0, 0, 0, 0, 0], "Hf from the precursor alone, if its residues can form solids, and its carbon graphite, with no barrier": [0, 0, 0, 0, 0, 0, 0], "C left in broken ligands by its first dose": [4.6, 5.3, 7.1, 7.3, 7.7, 9.8, 16], "at_400_°C_where_the_cycles_give_no_growth": {"left_on_each_nm2": {"Si*": 15, "C2*": 4.9, "Hf(cyclo[CCHCHCHCH])*": 1.0}, "most_limiting_step": "Hf(Cp)* → Hf* + (Cp)*, in the dose and purge of SiH3N(CH3)2. Its barrier on the bare face is 1.99 eV. Made ten times faster both ways, it raises the growth a few cycles later from 7.1e-05 to 0.00048, the most of 1 tried that pile up no residue. Over the last 20 of 200 more cycles the mean growth is 0.00081 with that haste, and 5.9e-05 without. It makes a bare adatom, which real growth may not need."}}, "RPBE": {"outcomes": {"50 °C": "no growth of HfSi, with solid SiC favoured", "75 to 200 °C": "no growth of HfSi", "225 to 250 °C": "no growth of HfSi, with solid SiC favoured", "275 to 650 °C": "no growth of HfSi, with solid C favoured"}, "°C": [100, 150, 200, 250, 300, 350, 400], "Hf in a cycle": [0, 0, 0, 0, 0, 0, 0], "Si in a cycle": [0, 0, 0, 0, 0, 0, 0], "Hf from the precursor alone, with no sink for its carbon": [0, 0, 0, 0, 0, 0, 0], "Hf from the precursor alone, if its residues can form solids, and its carbon graphite, with no barrier": [0, 0, 0, 0, 0, 0, 0], "C left in broken ligands by its first dose": [0, 0, 0, 0, 0.0069, 0.025, 0.041], "at_400_°C_where_the_cycles_give_no_growth": {"left_on_each_nm2": {"Si*": 15, "C2*": 0.87}, "most_limiting_step": "None was confirmed. Making HfCl* → Hf* + Cl* ten times faster both ways raises the growth a few cycles later from 0.0011 to 0.0034, the most of 2 tried that pile up no residue, but that gain fades. Over the last 20 of 200 more cycles the mean growth is 0.00057 with that haste, and 0.00059 without. No other step was followed so long."}}, "rev-vdW-DF2, if every adsorbate crowds every other": {"50 to 125 °C": "no growth of HfSi", "150 to 175 °C": "no growth of HfSi, with solid SiC favoured", "200 to 525 °C": "no growth of HfSi, with solid C favoured", "550 to 650 °C": "no growth of HfSi"}, "rev-vdW-DF2, if a metal atom can join or leave the film with one halogen, as at a kink": {"50 °C": "no growth of HfSi, with solid SiC favoured", "75 to 100 °C": "no growth of HfSi, with solid Si3N4 favoured", "125 to 250 °C": "no growth of HfSi, with solid SiC favoured", "275 to 650 °C": "no growth of HfSi, with solid C favoured"}}, "one_simulated_cycle": {"about": "Cycle 100 of rev-vdW-DF2's simulation at 400 °C, on each nm². Only the largest amounts are given.", "doses": [{"dose": "HfCpCl3", "gases_given_off_less_taken_up": {}, "left_after_its_purge": {"Si*": 15, "C2*": 5.2, "Hf(cyclo[CCHCHCHCH])*": 1.0}, "change_in_solids": {}}, {"dose": "SiH3N(CH3)2", "gases_given_off_less_taken_up": {}, "left_after_its_purge": {"Si*": 15, "C2*": 5.2, "Hf(cyclo[CCHCHCHCH])*": 1.0}, "change_in_solids": {}}]}, "simulated_window_up_to_400_°C": {"rev-vdW-DF2": "none", "r²SCAN+rVV10": "none", "optB88-vdW": "none", "RPBE": "none", "agreement": "No functional has one.", "rev-vdW-DF2, if every adsorbate crowds every other": "none", "rev-vdW-DF2, if the steps whose tops weren't found have no barrier": "none", "rev-vdW-DF2, if a metal atom can join or leave the film with one halogen, as at a kink": "none"}}